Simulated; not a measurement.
{"formula": "Y2Mo3O12", "space_group": "Pbcn", "property": "a calculation that gave no result", "of": {"calculation": "a search for hops corrected by DFT", "settings": {"ion": "O", "by": "vacancy", "directions": 1}}, "method": {"name": "a search for hops corrected by DFT, for the crystal as relaxed in r²SCAN", "program": "UPET 0.3.1, and the DFT code"}, "notes": ["The remaining notes are on the crystal's structure and ground state.", "A real form can lie above another if it is made at high pressure or temperature. DFT can also misrank two forms, as r²SCAN puts rutile above anatase, and hcp Co above bcc.", "In a wide-gap oxide of Ti, V, Nb, Ta, Mo or W, the gap in r²SCAN is typically 0 to 15% below the measured edge of absorption, by our tests."], "caution": "The crystal's structure or ground state is in some doubt; see the notes after the results.", "structure": {"cell": {"a": 13.981, "b": 10.019, "c": 10.128}, "sites": [["Y", "8d", 0.118, 0.2492, 0.0327], ["Mo", "4c", 0, 0.974, 0.25], ["Mo", "8d", 0.1434, 0.3924, 0.3838], ["O", "8d", 0.0329, 0.3214, 0.4286], ["O", "8d", 0.0606, 0.1273, 0.865], ["O", "8d", 0.0835, 0.0762, 0.1675], ["O", "8d", 0.1395, 0.4338, 0.9111], ["O", "8d", 0.1645, 0.361, 0.215], ["O", "8d", 0.2353, 0.3212, 0.4802]], "relaxed_in": "r²SCAN", "starting_structure": "a calculated one from the Materials Project"}, "ground_state": {"method": "r²SCAN", "program": "dft", "energy_above_hull_meV_per_atom": 8, "magnetic_order": "none"}, "notes_on_the_results": {"notes": ["No barrier is given for O by vacancies, since DFT didn't settle the vacancy in 10 steps from the learned potential's structure. The search ran in the learned potential PET-MAD, in a supercell of 68 atoms that repeats every 10.0 Å, with the crystal's lattice held. The vacancy is made by removing O²⁻, against a uniform background charge. As the potential relaxes it in this supercell, without DFT, the vacancy can rest in several forms. The lowest turned up only along one of the paths, and is spread out, with 2 O atoms off their sites in place of 3, whose sites span 5.74 Å (1 atom of Mo has moved 1.3 Å). Another, which is 0.70 eV higher, is at O1. Another, which is 0.72 eV higher, is at O2. Another, which is 0.74 eV higher, is at O3. Another, which is 0.75 eV higher, is at O4. In r²SCAN, the form that turned up along a path is the lowest, and O6 is 0.80 eV higher, O1 is 1.08 eV higher, O5 is 1.10 eV higher, O3 is 1.10 eV higher, O4 is 1.14 eV higher and O2 is 1.65 eV higher. As DFT relaxed O1, an atom moved 1.4 Å, so its energy may be another form's. As DFT relaxed O2, an atom moved 1.4 Å, so its energy may be another form's. As DFT relaxed O3, an atom moved 1.3 Å, so its energy may be another form's. As DFT relaxed O4, an atom moved 1.4 Å, so its energy may be another form's. As DFT relaxed O6, an atom moved 1.1 Å, so its energy may be another form's. As DFT relaxed O5, an atom moved 1.2 Å, so its energy may be another form's. Energies are counted from the vacancy's lowest form, and the potential's values, in the same supercell, are in brackets. Those values and all of the potential's other figures below come from structures that the potential relaxed and DFT didn't. The vacancy's hops calculated in r²SCAN are one from O3 to O2, of 2.88 Å, with its saddle at 1.32 eV (1.41); one from O1 to O3, of 3.68 Å, at 1.37 eV (1.15); one from O1 to O2, of 3.14 Å along ⟨122⟩, at 2.31 eV (1.41). DFT's steps broke off before they had settled the form that is 1.08 eV higher, the form that is 1.65 eV higher, the form that is 1.10 eV higher, the form that is 1.14 eV higher, the form that is 0.80 eV higher, the form that is 1.10 eV higher, the saddle at 1.32 eV, the saddle at 2.31 eV and the saddle at 1.37 eV, so each of those energies is only the last step's, and is no result. The potential's own energies, on structures that it relaxed and DFT didn't, give 1.41 eV in this supercell. DFT has no energy for the saddle that limits the path, so none of its figures counts as a value. The potential's own figures are also in doubt, since the vacancy's forms shift against each other by 0.74 eV between supercells of 68 and 272 atoms. Within one search, any second potential only recalculates the energies, with no atom moved, and its figures aren't given here.", "The remaining notes are on the crystal's structure and ground state.", "The crystal lies 8 meV per atom above another structure of this formula, one built by analogy with a form of Sm₂Mo₃O₁₂, in space group C2/c."]}, "run_times": {"this_calculation": ["The learned potential PET-MAD, relaxations and nudged elastic bands for a vacancy's hops, then single points of the smaller cell in PET-OMat (67 atoms, at least 20 paths, minima and saddles relaxed again with 271 atoms): 1.8 h on 16 vCPUs (Intel Xeon).", "The learned potential PET-MAD, finite-difference Hessian to precondition DFT's steps, 10 runs (67 atoms): 47 to 73 s each on 4 vCPUs, summing to 11 min.", "r²SCAN single point, 101 runs (67 atoms, 1 k-point, charged cell): 16 to 33 s each on 4 vCPUs (AMD EPYC), summing to 39 min.", "Together these used 32 vCPU-hours."]}}